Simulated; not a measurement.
{"formula": "Sr2MnNbO6", "space_group": "C2/m", "property": "dielectric response", "method": {"name": "r²SCAN+U (U = 1.7 eV on Mn) finite displacements for the vibrations and the Born charges, by forces and Berry phases, and HSE06 perturbation theory for the electronic permittivity, at 0 K, in its magnetic order", "program": "dft", "known_error": "In our tests of this method on magnetic insulators in which HSE06 gave a value, most of them with a U, the electronic permittivity was typically 5% from the measured one (12 crystals, whose mean errors reached 10%), and the static one typically 7% (15, many measured at room temperature, whose mean errors reached 21%)."}, "notes": ["Perturbation theory here doesn't take r²SCAN with spin, so the electronic permittivity is HSE06's, on the same structure.", "The indices and the reflectance, at normal incidence, hold well below the gap and above the vibrations, and the polarisability is by Clausius and Mossotti's relation. A single permittivity is a mean over directions, and the single index and the reflectance follow from the mean electronic permittivity. The principal indices are listed lowest first, and the birefringence is their spread.", "Tensors have x along a and y in the plane of a and b, and a Born tensor is that of the atom at its site's listed position, with a row for each direction of the field. An element's sites are numbered in the structure's order.", "The listed frequencies are harmonic, at Γ and transverse, with each degenerate set given once, and a negative one is imaginary. Stability away from Γ wasn't calculated.", "The remaining notes are on the crystal's structure and ground state.", "In our tests on oxides, the gap in r²SCAN with a U missed measured ones by 0.5 eV on average, and was about as often too wide as too narrow.", "r²SCAN+U can choose the wrong magnetic order, or give one to a crystal that really has none."], "caution": "Some of these results are doubtful; see the notes after them.", "values": {"static_permittivity": null, "electronic_permittivity": 4.7, "ionic_permittivity": null, "refractive_index": 2.17, "principal_refractive_indices": [2.08, 2.204, 2.216], "birefringence": 0.136, "reflectance_below_the_gap": 0.136, "electronic_polarisability_Å3_per_formula_unit": 16.5, "static_permittivity_tensor": null, "electronic_permittivity_tensor": [[4.85, 0, -0.06], [0, 4.91, 0], [-0.06, 0, 4.33]], "born_charges_e": [{"site": "Sr", "mean": 2.53, "tensor": [[2.46, 0, 0], [0, 2.61, 0], [-0.07, 0, 2.52]]}, {"site": "Mn", "mean": 4.21, "tensor": [[4.56, 0, -0.45], [0, 4.59, 0], [0.14, 0, 3.5]]}, {"site": "Nb", "mean": 7.39, "tensor": [[7.67, 0, 0.45], [0, 7.71, 0], [-0.08, 0, 6.79]]}, {"site": "O1", "mean": -2.79, "tensor": [[-1.58, 0, 0.01], [0, -5.11, 0], [-0.03, 0, -1.69]]}, {"site": "O2", "mean": -2.8, "tensor": [[-5.04, 0, -0.24], [0, -1.65, 0], [-0.14, 0, -1.71]]}, {"site": "O3", "mean": -2.74, "tensor": [[-1.96, 0, 0.22], [0, -2.0, 0], [0.22, 0, -4.26]]}], "infrared_active_frequencies_cm-1": [129, 136, 162, 210, 221, 242, 261, 283, 303, 330, 379, 384, 551, 574, 580], "permittivity_that_each_adds": null, "other_optical_frequencies_cm-1": [-46, -32, 130, 144, 149, 168, 409, 410, 436, 507, 560, 824], "highest_polar_longitudinal_frequency_cm-1": 802}, "structure": {"cell": {"a": 7.74, "b": 7.836, "c": 5.644, "beta": 132.85}, "sites": [["Sr", "4g", 0, 0.2473, 0], ["Mn", "2c", 0, 0, 0.5], ["Nb", "2d", 0, 0.5, 0.5], ["O", "4h", 0, 0.2463, 0.5], ["O", "4i", 0.2093, 0, 0.4276], ["O", "4i", 0.3013, 0, 0.0305]], "relaxed_in": "r²SCAN+U (U = 1.7 eV on Mn)", "starting_structure": "a calculated one from the Materials Project"}, "ground_state": {"method": "r²SCAN+U", "program": "dft", "energy_above_hull_meV_per_atom": 0, "magnetic_order": "antiferromagnetic"}, "notes_on_the_results": {"notes": ["The static permittivity is too unsure to count as a result. A vibration at Γ is imaginary, at 46i cm⁻¹, so in r²SCAN+U the crystal would distort, unless zero-point motion or heat holds it. The ions' response holds only at a minimum. Moving the atoms along the vibration at 46i cm⁻¹ would lower the space group to P-1. As calculated, the static permittivity would be 27.2 along b, and from 29.3 to 36.0 in the plane of a and c, with a mean of 30.8.", "The lowest optical vibration's kinetic energy is 90% O, and the highest one's 100% O.", "By site, the lowest vibration's kinetic energy is 51% O1 and 30% O2.", "Where the gap without exact exchange is narrow or closed, as it is here, HSE06's electronic permittivity can be far off.", "The structure's symmetry forbids piezoelectricity.", "For comparison, the crystal was relaxed again and calculated wholly in PBEsol, with a U of 3.9 eV on Mn. Its volume there is 1.2% smaller. Its gap on the k-mesh is then 0.82 eV. That gives a mean electronic permittivity of 5.78 and no firm static one, with the lowest vibration at 52i cm⁻¹. That relaxation, and any run in PBEsol with phonons or Berry phases, count in this record's times, but not in its values."]}, "run_times": {"this_property": ["r²SCAN+U finite-difference Γ-point phonons with their ground state (20 atoms, 96 k-points, spin-polarised): 5.3 min on 16 vCPUs (AMD EPYC).", "r²SCAN+U single point with Berry-phase polarisation, 21 runs (20 atoms, 245 k-points, spin-polarised): 19 to 88 s each on 16 vCPUs, summing to 20 min.", "HSE06 single point (20 atoms, 32 k-points, spin-polarised): 4.0 min on 16 vCPUs (AMD EPYC).", "HSE06 DFPT permittivity and Born charges with their ground state (20 atoms, 32 k-points, further k-points of its own for the field's response, spin-polarised): 5.3 min on 32 vCPUs (AMD EPYC).", "PBEsol+U single point, 4 runs (20 atoms, spin-polarised): from 9 s (24 k-points, light settings) to 14 s (32 k-points) on 4 vCPUs (AMD EPYC), summing to 45 s.", "PBEsol+U single point, 2 runs (20 atoms, spin-polarised): 12 s (150 k-points) and 16 s (192 k-points) on 16 vCPUs (AMD EPYC).", "PBEsol+U search for the lowest filling of the orbitals, 2 runs (20 atoms, 16 k-points, spin-polarised, light settings): 7 to 12 s each on 4 vCPUs (AMD EPYC).", "PBEsol+U relaxation (20 atoms, 72 k-points, spin-polarised, 8 steps): 18 s on 16 vCPUs (AMD EPYC).", "PBEsol+U single point with band energies, 3 runs (20 atoms, 150 k-points, spin-polarised): from 14 s (bands at 10 k-points) to 35 s (bands at 162 k-points) on 16 vCPUs (AMD EPYC), summing to 64 s.", "PBEsol+U DFPT Γ-point phonons, permittivity and Born charges with their ground state (20 atoms, 96 k-points, further k-points of its own for the field's response, spin-polarised): 3.6 min on 16 vCPUs (AMD EPYC).", "Together these used 12 vCPU-hours."]}}